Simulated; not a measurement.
{"formula": "PbY2Br2", "space_group": "R-3m", "property": "spin–orbit splittings at the band edges", "method": {"name": "r²SCAN with spin–orbit coupling", "program": "dft", "known_error": "In our tests on 11 semiconductors with no atom heavier than tellurium, r²SCAN's split-off energies were typically 5% under the measured ones (in Carrier and Wei, arXiv:cond-mat/0403409), while its gaps are usually too narrow, and its spin splittings have had only one test against measurement (Sakano et al., arXiv:1205.3005)."}, "notes": ["The bands, and so the gap, were made self-consistent with spin–orbit coupling, with no atom moved.", "The remaining notes are on the crystal's structure and ground state.", "Without spin–orbit coupling, the gap in r²SCAN+rVV10 of a compound of Pb, Bi or Po can be far wider than the real one, as it is in PbTe and Bi₂Te₃.", "With spin–orbit coupling a gap in r²SCAN+rVV10 is usually too narrow, so it needn't be nearer the real one than the gap without."], "structure": {"cell": {"a": 4.289, "c": 29.513}, "sites": [["Pb", "3a", 0, 0, 0], ["Y", "6c", 0, 0, 0.3925], ["Br", "6c", 0, 0, 0.2179]], "relaxed_in": "r²SCAN+rVV10", "starting_structure": "a calculated one from the Alexandria database"}, "values": {"r²SCAN_gap_without_the_coupling_eV": 0.16, "r²SCAN_gap_with_the_coupling_eV": 0.0}, "ground_state": {"method": "r²SCAN+rVV10", "program": "dft", "energy_above_hull_meV_per_atom": 22, "magnetic_order": "none"}, "notes_on_the_results": {"notes": ["With the coupling any gap is under 0.05 eV in this functional, so there are no band edges to tell of.", "The remaining notes are on the crystal's structure and ground state.", "Spin–orbit coupling takes the ground state's density of states at the Fermi level from 0.00 to 0.10 per eV per atom."]}, "run_times": {"this_property": ["r²SCAN single point, 2 runs (5 atoms): 5 s (64 k-points) and 9 s (338 k-points) on 4 vCPUs (Intel Xeon).", "r²SCAN single point with band energies, 2 runs (5 atoms, 196 k-points): 8 s (bands at 8 k-points) and 12 s (bands at 89 k-points) on 4 vCPUs (Intel Xeon).", "r²SCAN+SOC single point with band energies (5 atoms, 100 k-points, with a search for the band edges over many further k-points): 8 s on 16 vCPUs (Intel Xeon).", "Together these used 4.4 vCPU-minutes."]}}